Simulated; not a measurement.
{"formula": "Mn3Ir", "space_group": "Pm-3m", "property": "relaxed structure and ground state", "method": {"name": "OFR2", "program": "VASP 6.6.1", "in_general": "The crystal is relaxed with density functional theory in VASP, a plane-wave PAW code, using OFR2, a meta-GGA functional that takes the density's Laplacian in place of the orbitals' kinetic energy, with spin. DFT starts from a learned potential's guess (PET-MAD or PET-OMat) where that lies near the starting structure, and from the starting structure too where the guess goes far. A few collinear magnetic orders are tried wherever a moment survives, and the relaxation keeps the starting symmetry unless such an order lowers it. All this is at 0 K, for perfectly ordered crystals, without zero-point energy, spin–orbit coupling, a Hubbard U or long-range dispersion forces. VASP gives the energies, forces and stresses, and our own optimiser moves the atoms and the cell, with the stress corrected for the finite cutoff. In our tests 14 of 17 magnets with up to four atoms gave a result, for 4 to 38 core-hours each, and most larger ones hadn't after three hours on 16 CPUs. Its stress missed its energy's slope by enough to move the volumes of elemental H, Mn and Fe by 4 to 5%, and its forces on Zr were noisy by up to 0.08 eV/Å. Two elements that it doesn't take here converged in it to energies that seem too low by over 0.1 eV per atom, and a compound could do the same.", "caveats": ["In our tests this functional took one or more elements, which it isn't run on, to energies that seem too low by over 0.1 eV per atom. A compound could do the same."]}, "caution": "Some of these results are doubtful; see the notes after them.", "structure": {"cell": {"a": 3.66}, "sites": [["Mn", "3c", 0, 0.5, 0.5], ["Ir", "1a", 0, 0, 0]], "relaxed_in": "OFR2", "starting_structure": "a calculated one from the Alexandria database", "before_relaxation": {"space_group": "Pm-3m", "cell": {"a": 3.694}, "sites": [["Mn", "3c", 0, 0.5, 0.5], ["Ir", "1a", 0, 0, 0]]}}, "values": {"volume_Å3_per_atom": 12.26, "density_g_per_cm3": 12.09, "formation_energy_eV_per_atom": -0.246, "band_gap_eV": 0.0, "magnetic_order": "ferrimagnetic", "net_spin_moment_μB_per_formula_unit": 1.54, "largest_atomic_spin_moment_μB": 2.83}, "notes_on_the_results": {"notes": ["Relaxed Mn₃Ir: space group Pm-3m, 4 atoms in the primitive cell, 12.26 Å³ per atom, 12.09 g/cm³", "Neighbours: Mn has 8 Mn at 2.59 Å and 4 Ir at 2.59 Å [cuboctahedron]. Ir has 12 Mn at 2.59 Å [cuboctahedron]. The shortest Ir–Ir distance is 3.66 Å.", "Formation energy: −0.246 eV per atom, from antiferromagnetic γ-Mn (space group I4/mmm, not its usual form) and fcc Ir (space group Fm-3m).", "Magnetism: ferrimagnetic, with a net moment of 1.54 μB per formula unit (μ₀M = 0.367 T). Spins are opposed in 2/3 of the Mn–Mn pairs at 2.59 Å and in none at 3.66 Å. The moments within atomic spheres, whose radii are about 0.4 of each atom's shortest bond and so grow with it, are Mn 2.16 and −2.83; Ir 0.04 μB.", "This is the lowest state found from 19 collinear starts. On one structure close to the final one, rougher runs with fewer k-points give the states these energies in meV per Mn, by the share of Mn–Mn pairs that are opposed: this order (2/3 at 2.59 Å and none at 3.66 Å), −283; 2/3 at 2.59 Å and 1/3 at 3.66 Å, −183; half at 2.59 Å and 2/3 at 3.66 Å, −118; 1/3 at 2.59 Å and 1/3 at 3.66 Å, −114; parallel (1.1 μB on Mn), 0. With each relaxed and with the full k-points, this state lies 244 meV per Mn below parallel spins. The list leaves out further states, from −111 up.", "By our own fit to the orders' energies, the couplings compete. So a non-collinear order, which this search leaves out, is likely to be lower.", "Band gap (OFR2): none, so it is a metal. The density of states at the Fermi level, averaged over about 0.1 eV, is 0.71 per eV per atom. Its spin polarisation is 34%, in favour of the minority spin."], "on_the_method": {"caveats": ["Its ground state is ferrimagnetic by opposed spins, unequal in size or number, on sites that are all alike in the starting structure."]}}, "run_times": {"this_calculation": ["VASP, OFR2 single point, 24 runs (light settings): from 42 s (4 atoms, 500 k-points) to 13 min (8 atoms, 250 k-points, spin-polarised) on 4 vCPUs, summing to 1.7 h.", "VASP, OFR2 single point (8 atoms, 250 k-points, spin-polarised, light settings): 4.7 min on 16 vCPUs (AMD EPYC).", "The learned potential PET-OMat, finite-difference Hessian to precondition DFT's relaxation, 8 runs: from 9 s to 15 s (both of those: 4 atoms) on 4 vCPUs (AMD EPYC), summing to 97 s.", "VASP, OFR2 relaxation, 8 runs (spin-polarised): from 8.6 min (4 atoms, 2,916 k-points, 3 steps) to 38 min (8 atoms, 192 k-points, 6 steps) on 16 vCPUs, summing to 2.2 h.", "VASP, OFR2 single point with band energies (4 atoms, 2,178 k-points, bands at 201 k-points, spin-polarised): 4.2 min on 16 vCPUs (AMD EPYC).", "Together these used 45 vCPU-hours."]}}